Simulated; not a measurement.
{"formula": "Mn5Si3", "space_group": "I4mm", "property": "orbital make-up of the electronic states", "method": {"name": "r²SCAN, with Löwdin's projections of the states", "program": "our DFT code", "known_error": "In our tests on 61 crystals, our DFT code and VASP agreed within 0.05 eV on a centre and 1 point on a share nine times in ten, but another choice of orbitals often changes a share by 10 to 60% of itself, and typically moves a centre by 0.1 eV, or by 0.3 for an early metal's d and 0.7 for a metal's p."}, "notes": ["Our DFT code projects the states on free atoms' orbitals, made orthogonal by Löwdin's method, and our own script averages over energy, so counts and shares are approximate.", "A shell's centre is the mean energy of the middle 80% of its filled states, over all its element's atoms, and its marks are the means around their 10% and 90% points. Its count includes its share of the bonds, so a formally empty shell has one too.", "Energies are from the Fermi level, and states are counted down to −12 eV, or −17 for Si 3p. A shell may have gaps between its marks, so its centre is a mean and needn't be a level. Weight in a distant band can pull a mark far out, and the centre too.", "Densities of states are of both spins, and are converged to about 5%, except beside narrow peaks and in dips. Those at the Fermi level are averaged over about 0.1 eV, so beside a steep edge they take in its tail.", "The rest of the states lies in shells that aren't named, such as most elements' outer s, or in no orbital, as between the atoms. Most metals' empty p shells aren't projected on, so their neighbours' counts and shares take in part of that weight.", "The remaining notes are on the crystal's structure and ground state.", "r²SCAN can give a metal moments that are too large, or that the real one lacks, and can choose the wrong order."], "caution": "The crystal's structure or ground state is in some doubt; see the notes after the results.", "structure": {"cell": {"a": 5.178, "c": 7.163}, "sites": [["Mn", "2a", 0, 0, 0], ["Mn", "8c", 0.2466, 0.2466, 0.2654], ["Si", "2a", 0, 0, 0.5201], ["Si", "4b", 0, 0.5, 0.0201]], "relaxed_in": "r²SCAN", "starting_structure": "a calculated one from the Alexandria database"}, "values": {"filled_shells": {"Mn 3d": {"electrons_per_atom": 5.9, "centre_eV": -2.56, "lower_mark_eV": -4.9, "upper_mark_eV": -0.9}, "Si 3p": {"electrons_per_atom": 3.1, "centre_eV": -4.83, "lower_mark_eV": -8.9, "upper_mark_eV": -1.6}}, "states_at_the_fermi_level_per_eV_per_atom": 0.61, "mean_states_per_eV_per_atom_in_ranges_from_the_fermi_level": {"−1.5 to 0 eV": 0.7, "−0.3 to 0 eV": 0.59, "0 to 0.3 eV": 0.52, "0 to 1.5 eV": 0.68}, "shares_at_the_fermi_level_percent": {"Mn 3d": 80, "Si 3p": 10, "the rest": 10}, "states_at_the_fermi_level_per_eV_per_atom_of_its_element": {"Mn 3d": 0.79, "Si 3p": 0.16}}, "ground_state": {"method": "r²SCAN", "program": "our DFT code", "energy_above_hull_meV_per_atom": 139, "magnetic_order": "antiferromagnetic", "kind_of_order_is_decided_in_this_method": false}, "notes_on_the_results": {"notes": ["Within 1.5 eV of the Fermi level the density of states, per eV and atom and averaged over about 0.1 eV, is highest (1.43) at −1.40 eV. It stays above half of that from −2.78 to −1.12 eV, which reaches beyond those 1.5 eV. Within 1.5 eV of the Fermi level it is lowest (0.36) at +0.50 eV.", "The remaining notes are on the crystal's structure and ground state.", "The crystal's relaxation began in space group Im-3m with 8 atoms in the primitive cell, and didn't keep that symmetry.", "The crystal lies 139 meV per atom above another structure of this formula, a measured one (COD 9016260) in space group P6_3/mcm.", "The magnetic order is undecided, since the lowest states are too close to rank with confidence."]}, "run_times": {"this_property": ["Our DFT code, r²SCAN single point with density of states (16 atoms, 245 k-points, 1,521-point k-mesh for the density of states, spin-polarised): 28 s on 16 vCPUs (AMD EPYC)."]}}